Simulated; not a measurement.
{"formula": "NiRhZn", "space_group": "P-3m1", "property": "electric field gradients and quadrupole couplings", "method": {"name": "r²SCAN", "program": "our DFT code", "known_error": "In our tests on 74 crystals, none a known magnet or with a U, 83 quadrupole couplings lay typically 10% from the measured ones, but small ones can be far off, and in four salts with nearly degenerate d orbitals Fe's Mössbauer splittings were mostly 1.6 to 3 times too large."}, "notes": ["The gradients are for atoms at rest. Vzz is the tensor's principal value of largest size. A coupling is the size of eQVzz/h, for the isotope's tabulated quadrupole moment Q (Stone, IAEA, INDC(NDS)-0833, 2021). A site's number counts its element's sites in the structure's order.", "The gradients are those of the magnetic state, whose order, uneven filling of the orbitals or slight distortion can give a site a gradient or an asymmetry that the structure's symmetry forbids. Where it makes a site's atoms differ, the largest is given. An NQR line leaves out the hyperfine field of that order, which would split it.", "The remaining notes are on the crystal's structure and ground state.", "r²SCAN can give a metal moments that are too large, or that the real one lacks, and can choose the wrong order."], "caution": "Some of these results are doubtful; see the notes after them.", "values": {"sites": {"Ni1": {"Vzz_1e21_V_per_m2": 0.08, "asymmetry": 0.0, "isotope": "61Ni", "quadrupole_coupling_size_MHz": 0.297, "highest_NQR_line_MHz": 0.148}, "Ni2": {"Vzz_1e21_V_per_m2": 2.41, "asymmetry": 0.0, "isotope": "61Ni", "quadrupole_coupling_size_MHz": 9.44, "highest_NQR_line_MHz": 4.72}, "Rh": {"Vzz_1e21_V_per_m2": -1.31, "asymmetry": 0.0}, "Zn": {"Vzz_1e21_V_per_m2": -1.09, "asymmetry": 0.0, "Vzz_axis": "along c (towards a neighbouring Rh)", "isotope": "67Zn", "quadrupole_coupling_size_MHz": 3.22, "highest_NQR_line_MHz": 0.967}}}, "structure": {"cell": {"a": 4.141, "c": 5.057}, "sites": [["Ni", "1a", 0, 0, 0], ["Ni", "1b", 0, 0, 0.5], ["Rh", "2d", "1/3", "2/3", 0.1643], ["Zn", "2d", "1/3", "2/3", 0.6614]], "relaxed_in": "r²SCAN", "starting_structure": "a calculated one from the Alexandria database"}, "ground_state": {"method": "r²SCAN", "program": "our DFT code", "energy_above_hull_meV_per_atom": 72, "magnetic_order": "ferromagnetic"}, "notes_on_the_results": {"notes": ["The gradient at Ni1 and Ni2 is less sure than the known error says. In our repeats of gradients over 0.3 × 10²¹ V/m² that passed our other checks, our DFT code's and VASP's sizes differed by over a quarter at 17 of 48 sites of Ni and 12 of 44 of Ir, against 4% of all others.", "At Ni1, Ni2 and Rh, a coarser mesh of k-points may change the gradient by up to a quarter, or by 0.04 × 10²¹ V/m² where it is small."]}, "run_times": {"this_property": ["Our DFT code, r²SCAN single point with electric field gradients, 2 runs (6 atoms, spin-polarised): 53 s (2,925 k-points) and 64 s (6,174 k-points) on 16 vCPUs."]}}